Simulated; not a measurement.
{"formula": "LiCa3OsO6", "space_group": "R-3c", "property": "sound speeds, the Debye temperature, and rough estimates of the thermal conductivity", "method": {"name": "Christoffel's equation for sound, starting from the crystal as relaxed in vdW-DF-cx", "program": "VASP 6.6.1", "run_in": "vdW-DF-cx", "by_quantity": ["Debye temperature, longitudinal speed of sound, transverse speed of sound: vdW-DF-cx, from the elastic constants"], "in_general": "The elastic constants, from strained cells in the ground state's own method, give the speeds and the Debye temperature. Cahill's model gives the conductivity of a glass, and Slack's formula a rough one for the crystal, with no scattering calculated and the anharmonicity guessed from Poisson's ratio. In our test on 51 measured crystals, with r²SCAN's elastic constants, Slack's was typically off by a factor of 2.6, either way. The ground state's own program gives the stresses. Our own scripts fit the elastic constants to them, and apply the published formulas."}, "structure": {"cell": {"a": 9.203, "c": 10.723}, "sites": [["Li", "6a", 0, 0, 0.25], ["Ca", "18e", 0.3569, 0, 0.25], ["Os", "6b", 0, 0, 0], ["O", "36f", 0.0271, 0.185, 0.3928]], "relaxed_in": "vdW-DF-cx", "starting_structure": "a measured one from the Crystallography Open Database"}, "values": {"longitudinal_sound_speed_of_a_polycrystal_in_km/s": 6.07, "shear_sound_speed_of_a_polycrystal_in_km/s": 3.43, "Debye_mean_of_the_sound_speeds_in_km/s": 3.81, "highest_sound_speed_in_any_direction_in_km/s": 6.36, "lowest_sound_speed_in_any_direction_in_km/s": 3.16, "acoustic_impedance_of_a_polycrystal_in_MRayl": 31.8, "Debye_temperature_from_the_elastic_constants_in_K": 497, "least_lattice_thermal_conductivity_at_300_K_by_Cahill's_model_in_W/(m_K)": 1.17, "lattice_thermal_conductivity_at_300_K_by_Slack's_formula_in_W/(m_K)": 5.7}, "notes_on_the_results": {"notes": ["Sound, from the elastic constants by VASP's vdW-DF-cx: in a polycrystal 6.07 km/s lengthwise and 3.43 in shear, from a bulk modulus of 111 GPa, a shear modulus of 61.8 GPa and a density of 5.24 g/cm³. Its acoustic impedance is 31.8 MRayl.", "The three waves' speeds in km/s are 6.04, 3.53 and 3.16 along a; 6.36, 3.51 and 3.51 along c. Over all directions they range from 3.16 to 6.36.", "Debye temperature: 497 K, from a mean speed of 3.81 km/s, which is over the single crystal's directions and weights the slowest waves most.", "Cahill's model gives 1.17 W/(m K) at 300 K for the conductivity that its lattice would have as a glass, which is roughly the least that it could have.", "Slack's formula gives 5.7 W/(m K) at 300 K, for 22 atoms in the primitive cell and a Grüneisen parameter of 1.57, which is only guessed from Poisson's ratio, 0.26. No scattering of phonons was calculated."]}, "run_times": {"this_calculation": ["The learned potential PET-OMat, finite-difference Hessian to precondition DFT's relaxation, 5 runs (22 atoms): 11 to 13 s each on 4 vCPUs (AMD EPYC), summing to 61 s.", "VASP, vdW-DF-cx relaxation in a fixed cell for the elastic constants, 5 runs (22 atoms, 256 k-points, spin-polarised): from 6.5 min (2 steps) to 30 min (3 steps) on 32 vCPUs, summing to 1.7 h.", "Together these used 53 vCPU-hours."]}}